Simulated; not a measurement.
{"material": "amorphous Sn₂Ta₂O₉ on GaN", "family": "amorphous insulators on GaN and silicon carbide", "design": {"channel": "GaN", "host": "Ta", "guest": "Sn", "share": 0.5, "nitrogen": 0}, "what": "band alignment of amorphous Sn₂Ta₂O₉ on GaN(0001)", "method": "The line-up is the mean of 10 stacks in r²SCAN, and the insulator's edges are the median of 6 vibrating cells in dielectric-dependent PBE0. All were quenched with the learned potential PET-MAD. The channel's edges are HSE06's, with spin–orbit coupling. The code is our DFT code, but for the channel's lattice and spin–orbit shift and the permittivity, which are VASP's. The interfaces are abrupt, with no interlayer. A stack has a gap if r²SCAN gives it over 0.3 eV at its one k-point. The others are averaged in, and the barriers are unsound if they are the majority. The optical permittivity is from r²SCAN in VASP.", "check_against_measurements": {"summary": "Barriers for holes were compared with 18 photoemission values from three groups, mostly of simple oxides on GaN. A change of insulator within one group's values was 0.63 eV off, against 1.03 eV for predicting no change, but among the metal oxides alone it was hardly better than predicting no change. Barriers for electrons failed the same check (1.6 eV off, no better than no change), and oxynitrides, the interface's own dipole and the other properties are unchecked.", "properties": {"barrier for holes": {"bar": "missed, with an error in a change of 0.63 eV, where 0.5 was allowed and predicting no change gives 1.03", "least_change_taken_as_resolved": "0.65 eV"}}, "failed": {"barrier for electrons": "an error in a change of 1.63 eV, against a bar of 0.50 and 1.60 for predicting no change"}}, "known_limit": "Against 12 measured cases on GaN and SiC, ten of this method's conduction edges were within about 0.8 eV, as often high as low. MgO's was about 3 eV too low, and that of an oxide of Al and Ti 1.5 eV too high. So a change in the barrier for electrons between insulators was no better than predicting none.", "caveats": ["By our own rule, a cell is partly crystallised if its cations' strongest Bragg peak is over half a perfect crystal's. Glassy ones have 0.15 to 0.4 of it, and some lie between.", "The hybrid's gaps of these glasses can miss those of real films by about 2 eV either way. Silica's is 9.9 eV against a measured 8.9 (Afanas'ev and Stesmans, 2000), and MgO's barriers on GaN are 2.3 eV for holes and 0.1 for electrons, against a measured 1.2 and 2.8 (Supardan and colleagues, 2019)."], "against_photoemission": "This very pair wasn't compared. In the check's Ta₂O₅ on GaN, the insulator's conduction edge over the channel's valence edge is 0.78 eV above one group's measured value, and the barrier for holes is 0.44 eV above one group's measured value. This design may miss by another amount.", "percent_of_stacks_with_a_gap": 100.0, "channel_gap_ev": 3.154, "values": {"electron_barrier_ev": 0.24, "hole_barrier_ev": 1.181, "insulator_gap_ev": 4.575, "density_g_cm3": 6.648, "optical_permittivity": 3.878}, "standard_errors_of_sampling": {"electron_barrier_ev": 0.107, "hole_barrier_ev": 0.104, "insulator_gap_ev": 0.058, "density_g_cm3": 0.116, "optical_permittivity": 0.066}, "partly_crystallised_but_counted_with_the_rest": {"stacks": "0 of 10", "cells_of_the_glass": "0 of 6"}, "definitions": "The barrier for holes is the channel's valence edge less the insulator's, and that for electrons is the insulator's conduction edge less the channel's. By our own rule, the glass's valence edge passes over one filled level for every 20 anions, which in oxides usually puts it 0.2 to 0.7 eV under the highest, and with nitrogen can put it further. Its conduction edge passes over up to as many empty levels that are spread over fewer than ten atoms.", "run_times": ["r²SCAN and HSE06 on the channel's crystal in our DFT code (4 atoms): 11 s on 16 vCPUs (Intel Xeon).", "melt, quench and vibrations of the glass with PET-MAD, 6 runs (104 atoms): 1,680 to 3,561 s each on 4 vCPUs (AMD EPYC).", "r²SCAN relaxation of the glass in our DFT code, 6 runs (104 atoms): 320 to 1,345 s each on 16 vCPUs (Intel Xeon).", "levels of the glass in our DFT code, once with HSE06 and twice with dielectric-dependent PBE0, 6 runs (104 atoms): 347 to 1,735 s each on 16 vCPUs (Intel Xeon).", "melt and quench of the insulator on the channel with PET-MAD, 10 runs (281 atoms): 1,075 to 1,643 s each on 16 vCPUs (AMD EPYC).", "r²SCAN relaxation of the stack in our DFT code, 10 runs (371 atoms): 473 to 1,008 s each on 16 vCPUs (Intel Xeon)."]}